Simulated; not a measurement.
{"formula": "CsK2PuO5", "space_group": "Immm", "property": "relaxed structure and formation energy", "method": {"name": "r²SCAN+U (U = 1 eV on Pu)", "program": "dft", "known_error": "On 18 oxides and halides of Np and Pu in our tests, each left out of the fit of its elements' energies, it missed measured formation enthalpies by 0.04 eV per atom on average, but, partly against estimated enthalpies, it put some halides 0.05 to 0.27 too low."}, "notes": ["A learned potential took the relaxation's first steps, and DFT finished it. No distortion of lower symmetry was looked for, except any that an order of spins or orbitals brings, so the crystal may be unstable against one.", "The values with spin–orbit coupling rest on a further run, with no atom moved and the spins started along c. All the others leave it out.", "The hull is built from a list of measured and predicted phases of these elements, in the same method. Most of those were relaxed by a learned potential and then loosely by DFT, which in a few left the potential's cell as it was.", "The energies of the metals with a U, and of O₂, F₂ and Cl₂, each have a shift that is fitted to measured formation enthalpies.", "The density takes Pu's mass number as 244.", "A label such as O1 counts that element's sites, in the structure's order.", "The formation energy is relative to bcc Cs, bcc K, Pu's fitted energy and O₂'s fitted energy.", "Our list of phases has no other structure of this formula, so none was compared.", "The moments on plutonium are the spins alone, without the orbital moment, which opposes the spin and is usually as large or larger. The real moments on plutonium, and their order, may be quite different, or they may vanish.", "Plutonium has no stable isotope, so this crystal is radioactive.", "Its gap is called direct or indirect in the zone of the magnetic cell, which is twice as large as the crystal's primitive cell and folds its bands.", "The formation energy isn't corrected for spin–orbit coupling.", "In our tests on NpO₂ and PuO₂, the gap in r²SCAN+U was 0.9 to 1.4 eV too narrow (against the measured gaps in McCleskey et al., J. Appl. Phys. 113, 013515, 2013).", "With spin–orbit coupling a gap in r²SCAN+U is usually too narrow, so it needn't be nearer the real one than the gap without.", "r²SCAN+U can choose the wrong magnetic order, or give one to a crystal that really has none."], "caution": "Some of these results are doubtful; see the notes after them.", "structure": {"cell": {"a": 4.36, "b": 6.537, "c": 12.002}, "sites": [["Cs", "2a", 0, 0, 0], ["K", "4j", 0.5, 0, 0.2737], ["Pu", "2c", 0.5, 0.5, 0], ["O", "2d", 0.5, 0, 0.5], ["O", "8l", 0, 0.2057, 0.3848]], "relaxed_in": "r²SCAN+U (U = 1 eV on Pu)", "before_relaxation": {"source": "a calculated one from the Alexandria database", "space_group": "Immm", "cell": {"a": 4.381, "b": 6.63, "c": 12.253}, "sites": [["Cs", "2a", 0, 0, 0], ["K", "4j", 0.5, 0, 0.2739], ["Pu", "2c", 0.5, 0.5, 0], ["O", "2d", 0.5, 0, 0.5], ["O", "8l", 0, 0.2059, 0.3856]]}}, "values": {"formation_energy_eV_per_atom": -2.253, "energy_above_hull_meV_per_atom": 0, "band_gap_eV": 2.05, "gap_is_direct": true, "least_direct_gap_eV": 2.05, "density_g_per_cm3": 5.2, "volume_Å3_per_atom": 19.01, "magnetic_order": "antiferromagnetic", "kind_of_order_is_decided_in_this_method": true, "net_moment_μB_per_formula_unit": 0.0, "band_gap_with_spin_orbit_eV": 1.44, "dimensions_of_bonding": 3, "is_polar": false, "nearest_neighbours_Å": {"Pu–O": 1.93, "K–O": 2.71, "Cs–O": 3.22}, "neighbours": {"Cs": "10 O (8 at 3.22 and 2 at 3.27 Å)", "K": "7 O (2 at 2.71, 1 at 2.72 and 4 at 2.89 Å)", "Pu": "6 O (4 at 1.93 and 2 at 2.18 Å) [PuO₆ octahedron, uneven bonds]", "O1": "2 Pu at 2.18 Å (180° apart), 2 K at 2.72 Å and 2 Cs at 3.27 Å", "O2": "1 Pu at 1.93 Å, 3 K (1 at 2.71 and 2 at 2.89 Å) and 2 Cs at 3.22 Å"}, "shortest_distances_of_other_pairs_Å": {"K–Pu": 3.48, "Cs–Pu": 3.93, "Cs–K": 3.94, "K–K": 3.97}, "lowest_mixture_of_other_formulas": [{"formula": "K5PuO6", "space_group": "C2/m", "share_of_atoms": 0.333, "formation_energy_eV_per_atom": -2.103, "structure_is_from": "Alexandria"}, {"formula": "Cs2PuO4", "space_group": "I4/mmm", "share_of_atoms": 0.292, "formation_energy_eV_per_atom": -2.437, "structure_is_from": "the Materials Project"}, {"formula": "K2PuO4", "space_group": "I4/mmm", "share_of_atoms": 0.292, "formation_energy_eV_per_atom": -2.456, "structure_is_from": "the Materials Project"}, {"formula": "CsO2", "space_group": "C2/c", "share_of_atoms": 0.083, "formation_energy_eV_per_atom": -1.056, "structure_is_from": "our own calculations"}], "energy_above_that_mixture_meV_per_atom": -36}, "notes_on_the_results": {"notes": ["Through its 6 O, Pu shares corners with 2 Pu (Pu–O–Pu 180°). That count leaves out Cs and K.", "The relaxed crystal is itself among the listed phases, one from Alexandria.", "Occupations of the f shells' natural orbitals, out of 1 for each spin, with U = 1 eV on Pu: Pu, majority 0.99, 0.57, 0.56, 0.36, 0.25, 0.22 × 2 and minority 0.44 × 2, 0.24, 0.22, 0.20 × 2, 0.00. These 5f orbitals are found without spin–orbit coupling, which would mix them, so the real states are combinations of them.", "The electrons with a U may settle in several states, and this is the lowest that a search found in this cell."]}, "run_times": {"relaxation_and_ground_state": ["The learned potential PET-OMat, first guess at the structure, which DFT may not use (9 atoms): 7 s on 4 vCPUs (Intel Xeon).", "r²SCAN+U single point, 16 runs: from 6 s (9 atoms, 45 k-points, spin-polarised, light settings) to 62 s (9 atoms, 288 k-points, spin-polarised) on 4 vCPUs, summing to 5.5 min.", "r²SCAN+U single point, 2 runs (spin-polarised): 15 s (9 atoms, 48 k-points) and 37 s (18 atoms, 144 k-points) on 16 vCPUs (AMD EPYC).", "r²SCAN+U search for the lowest filling of the orbitals, 2 runs (spin-polarised, light settings): 14 s (18 atoms, 12 k-points) and 56 s (9 atoms, 16 k-points) on 4 vCPUs (Intel Xeon).", "r²SCAN+U relaxation (9 atoms, 48 k-points, spin-polarised, 6 steps): 86 s on 4 vCPUs (Intel Xeon).", "r²SCAN+U single point with band energies, 2 runs (18 atoms, 144 k-points, spin-polarised): 30 s (bands at 88 k-points) and 64 s (bands at 20 k-points) on 16 vCPUs.", "r²SCAN+U single point with band energies (18 atoms, 18 k-points, bands at 11 k-points, spin-polarised): 32 s on 4 vCPUs (Intel Xeon).", "r²SCAN+U+SOC single point with band energies, 2 runs (18 atoms, 18 k-points): 51 s (bands at 11 k-points) and 12 min (with a search for the band edges over many further k-points) on 16 vCPUs.", "Together these used 4.5 vCPU-hours."]}}